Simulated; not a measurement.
{"series": "A molecule breaks one of a surface atom's bonds (the etchant: HF; the proton's relay: none; the atom's end groups: (OH)₂; the atom's bonds to the solid: 2; the earlier steps: 1 × H₂O; the kind of bond: one to the solid)", "what_changes": "the surface and its site, and where an atom has unlike bonds the one that breaks", "about": "These values are gathered from the members' own records, and the series may have further members that aren't given here. A pair of members is compared in the methods that have both. The methods disagree on it if two put it in opposite orders, each by more than any stated margin, and it's otherwise too close to tell if one is within that margin. Signs are counted likewise. A percentage is null where the mean size is within the margin. Agreement between methods doesn't show that they're right.", "quantities": [{"quantity": "the barrier from the lowest earlier minimum on the surface to the saddle, in eV", "methods_and_checks": ["Plane-wave PAW DFT on slabs in the DFT code, with no zero-point terms. A learned potential proposed the structures, r²SCAN+rVV10 converged them, and any other method is a single point on those. Where 17 saddles from the same search were set against experiments, mostly for small molecules on silicon and metals, r²SCAN+rVV10's energy from the gas was off by 0.38 eV on average (70% of their mean size), and too low in 16. Against seven measured activation energies of eliminations from silanes, halodisilanes and germanes in the gas, r²SCAN+rVV10 with zero-point terms was off by 0.18 eV on average (8%), and missed our mark on the changes between like reactions (0.28 eV off, or about 100% of their mean size). On those molecules ωB97M-V (7%) and CCSD(T) (5%) met our marks. The highest step of one atom's removal didn't predict the measured activation energies of eight whole etches of Si and SiO₂, and missed our mark. Three of those, all by halogens or their atoms, had a stage for which no path to a stable product was found, and the other five were off by 0.8 eV on average (about 80%). RPBE has no dispersion term, so can put a state that dispersion binds, as it does a large adsorbed molecule, far too high. The methods' agreement is therefore also counted without it. A value “on a cluster” is a hybrid's on the slab, corrected to the named method on a cluster that is cut from it, and so isn't independent of that hybrid's."], "members": [{"member": "Si(100)-(2×1), with one H on each dimer atom; site 1; (*Si)₂Si(OH)₂; bond to *Si (a back bond)", "note": "Its own record lists a doubt.", "r²SCAN+rVV10": 1.47, "CCSD(T) on a cluster": 1.78, "HSE06-D3(BJ)": 1.65, "rev-vdW-DF2": 1.43, "RPBE": 1.48, "ωB97M-V": 1.65}, {"member": "Si(111), with one H on each top Si atom; site 1; (*Si)₂Si(OH)₂; bond to *Si (a back bond)", "note": "A proton is held on the way by the surface's own O, so the surface helps this path as a base or a relay would. ", "r²SCAN+rVV10": 1.31, "CCSD(T) on a cluster": 1.43, "HSE06-D3(BJ)": 1.36, "rev-vdW-DF2": 1.32, "RPBE": 1.47, "ωB97M-V on a cluster": 1.31}], "agreement": {"margin": 0.03, "all methods but CCSD(T) on a cluster and RPBE and ωB97M-V on a cluster": {"on_each_member's_sign": {"agree": 2, "disagree": 0}, "on_each_pair's_order": {"agree": 1, "disagree": 0}}, "all methods": {"on_each_member's_sign": {"agree": 2, "disagree": 0}, "on_each_pair's_order": {"agree": 0, "disagree": 0, "too_close_to_tell": 1}}, "HSE06-D3(BJ) against r²SCAN+rVV10": {"on_each_member's_sign": {"agree": 2, "disagree": 0}, "on_each_pair's_order": {"agree": 1, "disagree": 0}, "mean_difference": 0.115, "mean_absolute_difference_as_percent_of_the_mean_size": 8.3, "mean_absolute_difference_in_changes_between_members_as_percent_of_their_mean_size": 81.2}, "rev-vdW-DF2 against r²SCAN+rVV10": {"on_each_member's_sign": {"agree": 2, "disagree": 0}, "on_each_pair's_order": {"agree": 1, "disagree": 0}, "mean_difference": -0.015, "mean_absolute_difference_as_percent_of_the_mean_size": 1.8, "mean_absolute_difference_in_changes_between_members_as_percent_of_their_mean_size": 31.3}, "CCSD(T) on a cluster against r²SCAN+rVV10": {"on_each_member's_sign": {"agree": 2, "disagree": 0}, "on_each_pair's_order": {"agree": 1, "disagree": 0}, "mean_difference": 0.215, "mean_absolute_difference_as_percent_of_the_mean_size": 15.5, "mean_absolute_difference_in_changes_between_members_as_percent_of_their_mean_size": 118.8}, "RPBE against r²SCAN+rVV10": {"on_each_member's_sign": {"agree": 2, "disagree": 0}, "on_each_pair's_order": {"agree": 0, "disagree": 0, "too_close_to_tell": 1}, "mean_difference": 0.085, "mean_absolute_difference_as_percent_of_the_mean_size": 6.1, "mean_absolute_difference_in_changes_between_members_as_percent_of_their_mean_size": 93.7}}}, {"quantity": "the largest rise on the whole way from the reactants to the products, any desorption included, in eV", "methods_and_checks": ["Plane-wave PAW DFT on slabs in the DFT code, with no zero-point terms. A learned potential proposed the structures, r²SCAN+rVV10 converged them, and any other method is a single point on those. Where 17 saddles from the same search were set against experiments, mostly for small molecules on silicon and metals, r²SCAN+rVV10's energy from the gas was off by 0.38 eV on average (70% of their mean size), and too low in 16. Against seven measured activation energies of eliminations from silanes, halodisilanes and germanes in the gas, r²SCAN+rVV10 with zero-point terms was off by 0.18 eV on average (8%), and missed our mark on the changes between like reactions (0.28 eV off, or about 100% of their mean size). On those molecules ωB97M-V (7%) and CCSD(T) (5%) met our marks. The highest step of one atom's removal didn't predict the measured activation energies of eight whole etches of Si and SiO₂, and missed our mark. Three of those, all by halogens or their atoms, had a stage for which no path to a stable product was found, and the other five were off by 0.8 eV on average (about 80%). RPBE has no dispersion term, so can put a state that dispersion binds, as it does a large adsorbed molecule, far too high. The methods' agreement is therefore also counted without it. A value “on a cluster” is a hybrid's on the slab, corrected to the named method on a cluster that is cut from it, and so isn't independent of that hybrid's."], "members": [{"member": "Si(100)-(2×1), with one H on each dimer atom; site 1; (*Si)₂Si(OH)₂; bond to *Si (a back bond)", "note": "Its own record lists a doubt.", "r²SCAN+rVV10": 1.47, "CCSD(T) on a cluster": 1.78, "HSE06-D3(BJ)": 1.65, "rev-vdW-DF2": 1.43, "RPBE": 1.48, "ωB97M-V": 1.65}, {"member": "Si(111), with one H on each top Si atom; site 1; (*Si)₂Si(OH)₂; bond to *Si (a back bond)", "note": "A proton is held on the way by the surface's own O, so the surface helps this path as a base or a relay would. ", "r²SCAN+rVV10": 1.31, "CCSD(T) on a cluster": 1.43, "HSE06-D3(BJ)": 1.36, "rev-vdW-DF2": 1.32, "RPBE": 1.47, "ωB97M-V on a cluster": 1.31}], "agreement": {"margin": 0.03, "all methods but CCSD(T) on a cluster and RPBE and ωB97M-V on a cluster": {"on_each_member's_sign": {"agree": 2, "disagree": 0}, "on_each_pair's_order": {"agree": 1, "disagree": 0}}, "all methods": {"on_each_member's_sign": {"agree": 2, "disagree": 0}, "on_each_pair's_order": {"agree": 0, "disagree": 0, "too_close_to_tell": 1}}, "HSE06-D3(BJ) against r²SCAN+rVV10": {"on_each_member's_sign": {"agree": 2, "disagree": 0}, "on_each_pair's_order": {"agree": 1, "disagree": 0}, "mean_difference": 0.115, "mean_absolute_difference_as_percent_of_the_mean_size": 8.3, "mean_absolute_difference_in_changes_between_members_as_percent_of_their_mean_size": 81.2}, "rev-vdW-DF2 against r²SCAN+rVV10": {"on_each_member's_sign": {"agree": 2, "disagree": 0}, "on_each_pair's_order": {"agree": 1, "disagree": 0}, "mean_difference": -0.015, "mean_absolute_difference_as_percent_of_the_mean_size": 1.8, "mean_absolute_difference_in_changes_between_members_as_percent_of_their_mean_size": 31.3}, "CCSD(T) on a cluster against r²SCAN+rVV10": {"on_each_member's_sign": {"agree": 2, "disagree": 0}, "on_each_pair's_order": {"agree": 1, "disagree": 0}, "mean_difference": 0.215, "mean_absolute_difference_as_percent_of_the_mean_size": 15.5, "mean_absolute_difference_in_changes_between_members_as_percent_of_their_mean_size": 118.8}, "RPBE against r²SCAN+rVV10": {"on_each_member's_sign": {"agree": 2, "disagree": 0}, "on_each_pair's_order": {"agree": 0, "disagree": 0, "too_close_to_tell": 1}, "mean_difference": 0.085, "mean_absolute_difference_as_percent_of_the_mean_size": 6.1, "mean_absolute_difference_in_changes_between_members_as_percent_of_their_mean_size": 93.7}}}, {"quantity": "the saddle's energy from the gas, in eV", "methods_and_checks": ["Plane-wave PAW DFT on slabs in the DFT code, with no zero-point terms. A learned potential proposed the structures, r²SCAN+rVV10 converged them, and any other method is a single point on those. Where 17 saddles from the same search were set against experiments, mostly for small molecules on silicon and metals, r²SCAN+rVV10's energy from the gas was off by 0.38 eV on average (70% of their mean size), and too low in 16. Against seven measured activation energies of eliminations from silanes, halodisilanes and germanes in the gas, r²SCAN+rVV10 with zero-point terms was off by 0.18 eV on average (8%), and missed our mark on the changes between like reactions (0.28 eV off, or about 100% of their mean size). On those molecules ωB97M-V (7%) and CCSD(T) (5%) met our marks. The highest step of one atom's removal didn't predict the measured activation energies of eight whole etches of Si and SiO₂, and missed our mark. Three of those, all by halogens or their atoms, had a stage for which no path to a stable product was found, and the other five were off by 0.8 eV on average (about 80%). RPBE has no dispersion term, so can put a state that dispersion binds, as it does a large adsorbed molecule, far too high. The methods' agreement is therefore also counted without it. A value “on a cluster” is a hybrid's on the slab, corrected to the named method on a cluster that is cut from it, and so isn't independent of that hybrid's."], "members": [{"member": "Si(100)-(2×1), with one H on each dimer atom; site 1; (*Si)₂Si(OH)₂; bond to *Si (a back bond)", "note": "Its own record lists a doubt.", "r²SCAN+rVV10": 1.01, "CCSD(T) on a cluster": 1.39, "HSE06-D3(BJ)": 1.26, "rev-vdW-DF2": 1.03, "RPBE": 1.41, "ωB97M-V": 1.23}, {"member": "Si(111), with one H on each top Si atom; site 1; (*Si)₂Si(OH)₂; bond to *Si (a back bond)", "note": "A proton is held on the way by the surface's own O, so the surface helps this path as a base or a relay would. ", "r²SCAN+rVV10": 0.79, "CCSD(T) on a cluster": 0.97, "HSE06-D3(BJ)": 0.86, "rev-vdW-DF2": 0.83, "RPBE": 1.18, "ωB97M-V on a cluster": 0.82}], "agreement": {"margin": 0.03, "all methods but CCSD(T) on a cluster and RPBE and ωB97M-V on a cluster": {"on_each_member's_sign": {"agree": 2, "disagree": 0}, "on_each_pair's_order": {"agree": 1, "disagree": 0}}, "all methods": {"on_each_member's_sign": {"agree": 2, "disagree": 0}, "on_each_pair's_order": {"agree": 1, "disagree": 0}}, "HSE06-D3(BJ) against r²SCAN+rVV10": {"on_each_member's_sign": {"agree": 2, "disagree": 0}, "on_each_pair's_order": {"agree": 1, "disagree": 0}, "mean_difference": 0.16, "mean_absolute_difference_as_percent_of_the_mean_size": 17.8, "mean_absolute_difference_in_changes_between_members_as_percent_of_their_mean_size": 81.8}, "rev-vdW-DF2 against r²SCAN+rVV10": {"on_each_member's_sign": {"agree": 2, "disagree": 0}, "on_each_pair's_order": {"agree": 1, "disagree": 0}, "mean_difference": 0.03, "mean_absolute_difference_as_percent_of_the_mean_size": 3.3, "mean_absolute_difference_in_changes_between_members_as_percent_of_their_mean_size": 9.1}, "CCSD(T) on a cluster against r²SCAN+rVV10": {"on_each_member's_sign": {"agree": 2, "disagree": 0}, "on_each_pair's_order": {"agree": 1, "disagree": 0}, "mean_difference": 0.28, "mean_absolute_difference_as_percent_of_the_mean_size": 31.1, "mean_absolute_difference_in_changes_between_members_as_percent_of_their_mean_size": 90.9}, "RPBE against r²SCAN+rVV10": {"on_each_member's_sign": {"agree": 2, "disagree": 0}, "on_each_pair's_order": {"agree": 1, "disagree": 0}, "mean_difference": 0.395, "mean_absolute_difference_as_percent_of_the_mean_size": 43.9, "mean_absolute_difference_in_changes_between_members_as_percent_of_their_mean_size": 4.5}}}, {"quantity": "the adsorption energy, in eV", "methods_and_checks": ["Plane-wave PAW DFT on slabs in the DFT code, with no zero-point terms. A learned potential proposed the structures, r²SCAN+rVV10 converged them, and any other method is a single point on those. Where 17 saddles from the same search were set against experiments, mostly for small molecules on silicon and metals, r²SCAN+rVV10's energy from the gas was off by 0.38 eV on average (70% of their mean size), and too low in 16. Against seven measured activation energies of eliminations from silanes, halodisilanes and germanes in the gas, r²SCAN+rVV10 with zero-point terms was off by 0.18 eV on average (8%), and missed our mark on the changes between like reactions (0.28 eV off, or about 100% of their mean size). On those molecules ωB97M-V (7%) and CCSD(T) (5%) met our marks. The highest step of one atom's removal didn't predict the measured activation energies of eight whole etches of Si and SiO₂, and missed our mark. Three of those, all by halogens or their atoms, had a stage for which no path to a stable product was found, and the other five were off by 0.8 eV on average (about 80%). RPBE has no dispersion term, so can put a state that dispersion binds, as it does a large adsorbed molecule, far too high. The methods' agreement is therefore also counted without it. A value “on a cluster” is a hybrid's on the slab, corrected to the named method on a cluster that is cut from it, and so isn't independent of that hybrid's."], "members": [{"member": "Si(100)-(2×1), with one H on each dimer atom; site 1; (*Si)₂Si(OH)₂; bond to *Si (a back bond)", "note": "Its own record lists a doubt.", "r²SCAN+rVV10": -0.45, "CCSD(T) on a cluster": -0.39, "HSE06-D3(BJ)": -0.39, "rev-vdW-DF2": -0.4, "RPBE": -0.07, "ωB97M-V": -0.41}, {"member": "Si(111), with one H on each top Si atom; site 1; (*Si)₂Si(OH)₂; bond to *Si (a back bond)", "r²SCAN+rVV10": -0.53, "CCSD(T) on a cluster": -0.46, "HSE06-D3(BJ)": -0.5, "rev-vdW-DF2": -0.5, "RPBE": -0.29, "ωB97M-V on a cluster": -0.48}], "agreement": {"margin": 0.03, "all methods but CCSD(T) on a cluster and RPBE and ωB97M-V on a cluster": {"on_each_member's_sign": {"agree": 2, "disagree": 0}, "on_each_pair's_order": {"agree": 1, "disagree": 0}}, "all methods": {"on_each_member's_sign": {"agree": 2, "disagree": 0}, "on_each_pair's_order": {"agree": 1, "disagree": 0}}, "HSE06-D3(BJ) against r²SCAN+rVV10": {"on_each_member's_sign": {"agree": 2, "disagree": 0}, "on_each_pair's_order": {"agree": 1, "disagree": 0}, "mean_difference": 0.045, "mean_absolute_difference_as_percent_of_the_mean_size": 9.2, "mean_absolute_difference_in_changes_between_members_as_percent_of_their_mean_size": 37.5}, "rev-vdW-DF2 against r²SCAN+rVV10": {"on_each_member's_sign": {"agree": 2, "disagree": 0}, "on_each_pair's_order": {"agree": 1, "disagree": 0}, "mean_difference": 0.04, "mean_absolute_difference_as_percent_of_the_mean_size": 8.2, "mean_absolute_difference_in_changes_between_members_as_percent_of_their_mean_size": 25.0}, "CCSD(T) on a cluster against r²SCAN+rVV10": {"on_each_member's_sign": {"agree": 2, "disagree": 0}, "on_each_pair's_order": {"agree": 1, "disagree": 0}, "mean_difference": 0.065, "mean_absolute_difference_as_percent_of_the_mean_size": 13.3, "mean_absolute_difference_in_changes_between_members_as_percent_of_their_mean_size": 12.5}, "RPBE against r²SCAN+rVV10": {"on_each_member's_sign": {"agree": 2, "disagree": 0}, "on_each_pair's_order": {"agree": 1, "disagree": 0}, "mean_difference": 0.31, "mean_absolute_difference_as_percent_of_the_mean_size": 63.3, "mean_absolute_difference_in_changes_between_members_as_percent_of_their_mean_size": 175.0}}}, {"quantity": "the reaction energy, in eV", "methods_and_checks": ["Plane-wave PAW DFT on slabs in the DFT code, with no zero-point terms. A learned potential proposed the structures, r²SCAN+rVV10 converged them, and any other method is a single point on those. Where 17 saddles from the same search were set against experiments, mostly for small molecules on silicon and metals, r²SCAN+rVV10's energy from the gas was off by 0.38 eV on average (70% of their mean size), and too low in 16. Against seven measured activation energies of eliminations from silanes, halodisilanes and germanes in the gas, r²SCAN+rVV10 with zero-point terms was off by 0.18 eV on average (8%), and missed our mark on the changes between like reactions (0.28 eV off, or about 100% of their mean size). On those molecules ωB97M-V (7%) and CCSD(T) (5%) met our marks. The highest step of one atom's removal didn't predict the measured activation energies of eight whole etches of Si and SiO₂, and missed our mark. Three of those, all by halogens or their atoms, had a stage for which no path to a stable product was found, and the other five were off by 0.8 eV on average (about 80%). RPBE has no dispersion term, so can put a state that dispersion binds, as it does a large adsorbed molecule, far too high. The methods' agreement is therefore also counted without it. A value “on a cluster” is a hybrid's on the slab, corrected to the named method on a cluster that is cut from it, and so isn't independent of that hybrid's."], "members": [{"member": "Si(100)-(2×1), with one H on each dimer atom; site 1; (*Si)₂Si(OH)₂; bond to *Si (a back bond)", "note": "Its own record lists a doubt.", "r²SCAN+rVV10": -1.32, "CCSD(T) on a cluster": -1.29, "HSE06-D3(BJ)": -1.08, "rev-vdW-DF2": -1.14, "RPBE": -0.76, "ωB97M-V": -1.37}, {"member": "Si(111), with one H on each top Si atom; site 1; (*Si)₂Si(OH)₂; bond to *Si (a back bond)", "r²SCAN+rVV10": -1.24, "CCSD(T) on a cluster": -1.18, "HSE06-D3(BJ)": -1.02, "rev-vdW-DF2": -1.07, "RPBE": -0.76, "ωB97M-V on a cluster": -1.26}], "agreement": {"margin": 0.03, "all methods but CCSD(T) on a cluster and RPBE and ωB97M-V on a cluster": {"on_each_member's_sign": {"agree": 2, "disagree": 0}, "on_each_pair's_order": {"agree": 1, "disagree": 0}}, "all methods": {"on_each_member's_sign": {"agree": 2, "disagree": 0}, "on_each_pair's_order": {"agree": 0, "disagree": 0, "too_close_to_tell": 1}}, "HSE06-D3(BJ) against r²SCAN+rVV10": {"on_each_member's_sign": {"agree": 2, "disagree": 0}, "on_each_pair's_order": {"agree": 1, "disagree": 0}, "mean_difference": 0.23, "mean_absolute_difference_as_percent_of_the_mean_size": 18.0, "mean_absolute_difference_in_changes_between_members_as_percent_of_their_mean_size": 25.0}, "rev-vdW-DF2 against r²SCAN+rVV10": {"on_each_member's_sign": {"agree": 2, "disagree": 0}, "on_each_pair's_order": {"agree": 1, "disagree": 0}, "mean_difference": 0.175, "mean_absolute_difference_as_percent_of_the_mean_size": 13.7, "mean_absolute_difference_in_changes_between_members_as_percent_of_their_mean_size": 12.5}, "CCSD(T) on a cluster against r²SCAN+rVV10": {"on_each_member's_sign": {"agree": 2, "disagree": 0}, "on_each_pair's_order": {"agree": 1, "disagree": 0}, "mean_difference": 0.045, "mean_absolute_difference_as_percent_of_the_mean_size": 3.5, "mean_absolute_difference_in_changes_between_members_as_percent_of_their_mean_size": 37.5}, "RPBE against r²SCAN+rVV10": {"on_each_member's_sign": {"agree": 2, "disagree": 0}, "on_each_pair's_order": {"agree": 0, "disagree": 0, "too_close_to_tell": 1}, "mean_difference": 0.52, "mean_absolute_difference_as_percent_of_the_mean_size": 40.6, "mean_absolute_difference_in_changes_between_members_as_percent_of_their_mean_size": 100.0}}}]}